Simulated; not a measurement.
{"formula": "Zr3Cu", "space_group": "Imm2", "property": "relaxed structure and formation energy", "method": {"name": "r²SCAN", "program": "dft", "known_error": "On alloys and other crystals with few anions or none in our tests, it missed measured formation enthalpies by 0.05 eV per atom and volumes by 1.5% on average. Its competing phases and elements may have used any of our builds. Put on one zero, their energies agreed within 0.13 meV per atom in nine of ten, but about one magnetic run in fifty ended in another state."}, "notes": ["A learned potential took the relaxation's first steps, and DFT finished it. No distortion of lower symmetry was looked for, except any that an order of spins or orbitals brings, so the crystal may be unstable against one.", "The hull is built from a list of measured and predicted phases of these elements, in the same method. Most of those were relaxed by a learned potential and then loosely by DFT, which in a few left the potential's cell as it was.", "In our tests the cohesive energies of 22 transition metals missed by 0.4 eV per atom on average, and a compound carries its elements' errors in proportion.", "The states at the Fermi level are averaged over about 0.1 eV.", "A label such as Zr1 counts that element's sites, in the structure's order.", "The formation energy is relative to ω-Zr (lower in r²SCAN than its usual form) and fcc Cu."], "structure": {"cell": {"a": 3.2, "b": 9.741, "c": 5.216}, "sites": [["Zr", "2a", 0, 0, 0], ["Zr", "4d", 0, 0.2147, 0.4242], ["Cu", "2b", 0, 0.5, 0.0728]], "relaxed_in": "r²SCAN", "before_relaxation": {"source": "a calculated one from the Alexandria database", "space_group": "Imm2", "cell": {"a": 3.197, "b": 9.772, "c": 5.259}, "sites": [["Zr", "2a", 0, 0, 0], ["Zr", "4d", 0, 0.2179, 0.4208], ["Cu", "2b", 0, 0.5, 0.0685]]}}, "values": {"formation_energy_eV_per_atom": -0.033, "energy_above_hull_meV_per_atom": 63, "cohesive_energy_eV_per_atom": 5.27, "band_gap_eV": 0.0, "states_at_fermi_level_per_eV_per_atom": 0.83, "unenhanced_sommerfeld_coefficient_mJ_per_K2_per_mol_of_atoms": 1.95, "density_g_per_cm3": 6.89, "volume_Å3_per_atom": 20.32, "magnetic_order": "none", "dimensions_of_bonding": 3, "is_polar": true, "nearest_neighbours_Å": {"Zr–Cu": 2.74}, "neighbours": {"Zr1": "4 Cu (2 at 2.74 and 2 at 3.39 Å) and 10 Zr (8 at 3.04 to 3.23 and 2 at 3.66 Å)", "Zr2": "3 Cu (2 at 2.74 and 1 at 3.33 Å) and 10 Zr (9 at 3.04 to 3.23 and 1 at 3.66 Å)", "Cu": "10 Zr (6 at 2.74, 2 at 3.33 and 2 at 3.39 Å) and 2 Cu at 3.20 Å [distorted anticuboctahedron]"}, "lowest_mixture_of_other_formulas": [{"formula": "Zr2Cu", "space_group": "I4/mmm", "share_of_atoms": 0.75, "formation_energy_eV_per_atom": -0.128, "structure_is_from": "the Materials Project"}, {"formula": "Zr", "share_of_atoms": 0.25}], "energy_above_that_mixture_meV_per_atom": 63}, "notes_on_the_results": {"notes": ["Another structure of this formula, one from Alexandria in space group P4/mmm, lies 38 meV per atom below the crystal. That structure has a formation energy of −0.071 eV per atom and 20.2 Å³ per atom, and is listed with 4 atoms in its primitive cell. On its own mesh of k-points, that structure's gap is zero in r²SCAN.", "No lower state came from starting with parallel or opposed spins."]}, "run_times": {"relaxation_and_ground_state": ["The learned potential PET-MAD, first guess at the structure, which DFT may not use (4 atoms): 13 s on 4 vCPUs (AMD EPYC).", "r²SCAN single point, 13 runs: from 9 s (4 atoms, 432 k-points, light settings) to 56 s (8 atoms, 216 k-points, spin-polarised, light settings) on 4 vCPUs (Intel Xeon), summing to 5.8 min.", "r²SCAN single point, 2 runs (8 atoms, 240 k-points, spin-polarised, light settings): 7 to 16 s each on 16 vCPUs.", "r²SCAN relaxation (4 atoms, 480 k-points, 6 steps): 28 s on 4 vCPUs (Intel Xeon).", "r²SCAN relaxation (4 atoms, 3,000 k-points, 5 steps): 29 s on 16 vCPUs (Intel Xeon).", "r²SCAN single point with band energies (4 atoms, 540 k-points, bands at 478 k-points): 29 s on 4 vCPUs (Intel Xeon).", "Together these used 42 vCPU-minutes."]}}